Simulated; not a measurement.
{"formula": "CaLaPt8B2", "space_group": "P6/mmm", "property": "Bader charges", "method": {"name": "r²SCAN, with Bader's analysis of the density", "program": "our DFT code", "known_error": "In our tests on over 100 crystals, our DFT code's and VASP's mean charges of an element differed by 0.01 e in the median, and by about 0.3 e at most, in perchlorates, where our DFT code's match a calculation with all the electrons."}, "notes": ["A Bader charge is not an oxidation state: in a salt it's usually smaller, and in an alloy it also counts how the atoms share the space.", "Our own script averages the atoms' charges, and gives any maximum of the density on a bond between two like atoms of a non-metal or metalloid to those atoms.", "Electrons between the atoms, as in an electride, count as an atom's unless the density has a maximum there.", "The values leave out spin–orbit coupling."], "structure": {"cell": {"a": 5.473, "c": 7.582}, "sites": [["Ca", "1a", 0, 0, 0], ["La", "1b", 0, 0, 0.5], ["Pt", "2d", "1/3", "2/3", 0.5], ["Pt", "6i", 0.5, 0, 0.1972], ["B", "2c", "1/3", "2/3", 0]], "relaxed_in": "r²SCAN", "starting_structure": "a calculated one, made by putting other elements into a structure from the Materials Project or the Crystallography Open Database and relaxing it with the learned potential PET-OMat"}, "values": {"mean_charges_e": {"Ca": 1.46, "La": 1.77, "Pt": -0.49, "B": 0.36}, "mean_basin_volumes_Å3": {"Ca": 12.3, "La": 20.7, "Pt": 18.9, "B": 6.2}}, "ground_state": {"method": "r²SCAN", "program": "our DFT code", "energy_above_hull_meV_per_atom": 0, "magnetic_order": "none"}, "run_times": {"this_property": ["Our DFT code, r²SCAN single point with Bader charges (12 atoms, 567 k-points): 41 s on 4 vCPUs (AMD EPYC)."]}}